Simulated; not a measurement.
{"formula": "Ca2SnN2", "space_group": "Cmce", "property": "Bader charges", "method": {"name": "r²SCAN, with Bader's analysis of the density", "program": "our DFT code", "known_error": "In our tests on over 100 crystals, our DFT code's and VASP's mean charges of an element differed by 0.01 e in the median, and by about 0.3 e at most, in perchlorates, where our DFT code's match a calculation with all the electrons."}, "notes": ["A Bader charge is not an oxidation state: in a salt it's usually smaller, and in an alloy it also counts how the atoms share the space.", "Our own script averages the atoms' charges, and gives any maximum of the density on a bond between two like atoms of a non-metal or metalloid to those atoms.", "Electrons between the atoms, as in an electride, count as an atom's unless the density has a maximum there.", "The values leave out spin–orbit coupling."], "caution": "The crystal's structure or ground state is in some doubt; see the notes after the results.", "structure": {"cell": {"a": 5.084, "b": 11.193, "c": 12.035}, "sites": [["Ca", "8f", 0, 0.0393, 0.1379], ["Ca", "8f", 0, 0.1381, 0.5462], ["Sn", "8f", 0, 0.243, 0.3146], ["N", "8f", 0, 0.062, 0.3589], ["N", "8f", 0, 0.1518, 0.9548]], "relaxed_in": "r²SCAN", "starting_structure": "a calculated one from the Materials Project"}, "values": {"mean_charges_e": {"Ca": 1.46, "Sn": 0.63, "N": -1.77}, "mean_basin_volumes_Å3": {"Ca": 12.7, "Sn": 23.6, "N": 18.3}}, "ground_state": {"method": "r²SCAN", "program": "our DFT code", "energy_above_hull_meV_per_atom": 0, "magnetic_order": "none"}, "notes_on_the_results": {"notes": ["The remaining notes are on the crystal's structure and ground state.", "The ground state's bands, in r²SCAN, touch or overlap only slightly, and that functional can close a real gap."]}, "run_times": {"this_property": ["Our DFT code, r²SCAN single point with Bader charges (20 atoms, 144 k-points): 12 s on 16 vCPUs (AMD EPYC)."]}}